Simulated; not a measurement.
{"formula": "SrSbF", "space_group": "P2_1/m", "property": "orbital make-up of the electronic states", "method": {"name": "r²SCAN+rVV10, with Löwdin's projections of the states", "program": "our DFT code", "known_error": "In our tests on 61 crystals, our DFT code and VASP agreed within 0.05 eV on a centre and 1 point on a share nine times in ten, but another choice of orbitals often changes a share by 10 to 60% of itself, and typically moves a centre by 0.1 eV, or by 0.3 for an early metal's d and 0.7 for a metal's p."}, "notes": ["Our DFT code projects the states on free atoms' orbitals, made orthogonal by Löwdin's method, and our own script averages over energy, so counts and shares are approximate.", "A shell's centre is the mean energy of the middle 80% of its filled states, over all its element's atoms, and its marks are the means around their 10% and 90% points. Its count includes its share of the bonds, so a formally empty shell has one too.", "What a shell has below the lowest energy that is counted, as in the 2s bands of N, O and F, is left out, so its count can be short.", "Energies are from the Fermi level, and states are counted down to −12 eV, or −17 for Sb 5s. A shell may have gaps between its marks, so its centre is a mean and needn't be a level. Weight in a distant band can pull a mark far out, and the centre too.", "Densities of states are of both spins, and are converged to about 5%, except beside narrow peaks and in dips. Those at the Fermi level are averaged over about 0.1 eV, so beside a steep edge they take in its tail.", "The rest of the states lies in shells that aren't named, such as most elements' outer s, or in no orbital, as between the atoms. Most metals' empty p shells aren't projected on, so their neighbours' counts and shares take in part of that weight.", "The empty d shell of Sr is projected on for the shares, and not for the counts.", "The d shell of Sr is wide enough to take in part of the neighbours' states, so its weight at the Fermi level can be too high.", "These states are calculated without spin–orbit coupling, which would split Sb 5p."], "structure": {"cell": {"a": 4.359, "b": 4.393, "c": 7.833, "beta": 91.63}, "sites": [["Sr", "2e", 0.2426, 0.25, 0.3371], ["Sb", "2e", 0.7274, 0.25, 0.9999], ["F", "2e", 0.7514, 0.25, 0.5005]], "relaxed_in": "r²SCAN+rVV10", "starting_structure": "a calculated one from the Alexandria database"}, "values": {"filled_shells": {"Sb 5s": {"electrons_per_atom": 1.8, "centre_eV": -9.42, "lower_mark_eV": -11.5, "upper_mark_eV": -4.9}, "Sb 5p": {"electrons_per_atom": 3.8, "centre_eV": -2.82, "lower_mark_eV": -6.5, "upper_mark_eV": -1.0}, "F 2p": {"electrons_per_atom": 5.8, "centre_eV": -7.44, "lower_mark_eV": -7.8, "upper_mark_eV": -7.1}}, "states_at_the_fermi_level_per_eV_per_atom": 0.12, "mean_states_per_eV_per_atom_in_ranges_from_the_fermi_level": {"−1.5 to 0 eV": 0.19, "−0.3 to 0 eV": 0.11, "0 to 0.3 eV": 0.17, "0 to 1.5 eV": 0.22}, "shares_at_the_fermi_level_percent": {"Sb 5p": 72, "Sr 4d": 18, "Sb 5s": 6, "F 2p": 1, "the rest": 3}, "states_at_the_fermi_level_per_eV_per_atom_of_its_element": {"Sr 4d": 0.068, "Sb 5s": 0.023, "Sb 5p": 0.27, "F 2p": 0.004}}, "ground_state": {"method": "r²SCAN+rVV10", "program": "our DFT code", "energy_above_hull_meV_per_atom": 75, "magnetic_order": "none"}, "notes_on_the_results": {"notes": ["Within 1.5 eV of the Fermi level the density of states, per eV and atom and averaged over about 0.1 eV, is highest (0.58) at the upper end of that range. Within 1.5 eV of the Fermi level it is lowest (0.093) at −0.40 eV."]}, "run_times": {"this_property": ["Our DFT code, r²SCAN+rVV10 single point with density of states, 2 runs (6 atoms, 320 k-points, 2,025-point k-mesh for the density of states): 19 to 24 s each on 16 vCPUs.", "Of these, the runs added for the analysis of the shells (methods run: r²SCAN+rVV10) used 5.1 vCPU-minutes.", "Of these, the runs added for the analysis of the Fermi level (methods run: r²SCAN+rVV10) used 6.4 vCPU-minutes.", "A calculation may also rest on runs that weren't added for it."]}}